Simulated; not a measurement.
{"title": "On bare wurtzite ZnO(10-10), SiF₄ converts the oxide: one Zn atom leaves with F ligands, and the rest of the reagent stays", "sort": "conversion", "process": "A model of a step in thermal atomic layer etching. Materials and reagents are varied systematically, so this pair needn't be a known or workable etch.", "surface": "bare wurtzite ZnO(10-10). The reacting atom is one of the top Zn atoms, chosen for its low coordination. It starts with 3 O as neighbours.", "notation": "Each energy is that of its equation's right side less the left, so it's negative where energy is released. What isn't in square brackets is a gas.", "series": [{"series": "On oxides, SiF₄ converts the oxide: a metal atom leaves with F ligands, and the rest of the reagent stays", "what_changes": "the surface", "here": "bare wurtzite ZnO(10-10)"}, {"series": "On bare wurtzite ZnO(10-10), a reagent converts the oxide: one Zn atom leaves with F ligands, and the rest of the reagent stays", "what_changes": "the reagent", "here": "SiF₄"}], "method": {"slab": "The slab was cut from the bulk crystal, with 4 bilayers, of which the lowest 2 are held. Its back is bare and relaxed. For this record DFT relaxed all but the 64 held atoms of the slab's 128 (Zn₆₄O₆₄), in a periodic cell of 12.23 by 12.23 Å at 116° (1.34 nm²) that is 30 Å high.", "dft": "Plane-wave PAW DFT in our DFT code, with a cutoff of 570 eV (around which the plane waves fade out), the Γ point alone, Gaussian smearing of 0.02 eV and a dipole correction. Each gas is one molecule in a box, at the same cutoff. Structures were converged on r²SCAN+rVV10's own forces, to 0.03 eV/Å unless a doubt says otherwise, by our optimiser, in which a learned potential only chooses the next point. Each energy is then a single point with a search for lower electronic states, magnetic ones included. The values in HSE06-D3(BJ), rev-vdW-DF2, RPBE and ωB97M-V are such single points on r²SCAN+rVV10's structures, and not those methods' own minima or saddles. RPBE has no dispersion term, so can put a state that dispersion binds, as it does a large adsorbed molecule, far too high.", "search": "Each changed surface was searched with the potential PET-MAD-S 1.6, learned from r²SCAN without spin, with D3(BJ) added, in 432 relaxations from random starts, short hot dynamics, ligands placed anew and hops of anions. Only forms in which every ligand is whole and bonded to some metal atom or the new centre, and no other metal atom has moved by over 1.6 Å, were counted. Those counts include a deeper search, from new starts and with more moves of anions, for the surface with 1 Si in place of its Zn atom, and 2 F adsorbed. Molecules' shapes and spins were searched with the learned potential OrbMol-v2. DFT relaxed the lowest one or few of each, and its own lowest is given. A lower form may exist."}, "known_errors": ["This sort of step hasn't been checked against measurements on surfaces.", "A search with twice the effort and another seed led DFT to a form of one of the changed surfaces over 0.1 eV lower in 11 of 46 repeated cases (by up to 1.33 eV). Those repeats were made without any deeper search. On halides, slabs with 1.5 to 2.1 times the atoms changed 12 cases' energies by 0.076 eV on average (2.1% of their mean size), and by at most 0.22. VASP, on the same structures and where it found the same total moments, changed 26 cases' energies by 0.035 eV on average (1.3% of their mean size), and by at most 0.18. A finer k-mesh changed 24 cases' energies by 0.007 eV on average (0.2% of their mean size), and by at most 0.08.", "With two or more ligands on the atom, one search alone can miss a far lower form. ", "Molecules and crystals passed our check of the changes between like cases, against measured or tabulated enthalpies, which include the vibrations that these energies lack. r²SCAN+rVV10's mean errors, with their shares of the enthalpies' mean size, were 0.17 eV (5%) for 19 sublimations of halides, 0.10 eV (9%) for 13 gaseous dimers and adducts, 0.31 eV (33%) for 9 gas reactions that each exchange two to four F for Cl (half of it from InF₃ alone) and 0.33 eV (35%) for 4 reactions that form gaseous acetylacetonates. In the first two groups its values mostly lie above the enthalpies. On r²SCAN+rVV10's structures the four shares were 4, 8, 50 and 52% in HSE06-D3(BJ); 11, 10, 39 and 46% in rev-vdW-DF2; 43, 42, 41 and 53% in RPBE; 4, 5, 35 and 24% in ωB97M-V.", "Energies are electronic ones, extrapolated to no smearing, with no zero-point, thermal or entropy terms and no spin–orbit coupling. They hold for this slab and coverage, and the slab's size wasn't varied for this case.", "These are differences between minima. No barrier was calculated, nor any decomposition of the ligands, and each gas is the one written molecule, though some would condense or form larger ones.", "A conversion counts from the free reagent and the bare surface, so it includes the binding of all that stays. The merely adsorbed reagent may lie far lower, so a negative value doesn't show that the oxide is etched."], "values": [{"quantity": "energy of the conversion", "definition": "[the starting surface] + SiF₄ → [the surface with 1 Si in place of its Zn atom, and 2 F adsorbed] + ZnF₂", "eV": {"r²SCAN+rVV10": 0.75, "HSE06-D3(BJ)": 0.56, "rev-vdW-DF2": 0.54, "RPBE": 0.4, "ωB97M-V": 0.43}, "agreement": "The 4 methods with dispersion agree on the sign, and span 0.32 eV, or 43% of r²SCAN+rVV10's value. RPBE, without dispersion, has the same sign as r²SCAN+rVV10."}], "states": {"about": "All of these are r²SCAN+rVV10's, unless a key names another method. An atom's number is its place in the cell, and a bonded neighbour is any atom within about 1.3 times the sum of the covalent radii. A slab's gap and edges are those of the whole thin slab at its k-points, surface states and underside included, so they aren't the material's own. Where a molecule has no bound empty level, its LUMO is a state of its box. The dipole is the whole cell's, and is positive where its positive end is on top. Numbers differ from state to state. Positions are those of the reacting atom, its ligands and their bonded neighbours, or of the atoms around a vacancy, with the vacuum along +z.", "each": [{"state": "the starting surface", "formula": "Zn₆₄O₆₄", "bonded_neighbours_Å": {"Zn115": "O123 1.84, O107 1.91, O110 1.91"}, "bonds_that_tie_it_to_the_surface_Å": {"Zn115": [1.84, 1.91, 1.91]}, "bader_charges_e": {"Zn115": 1.25}, "gap_eV": {"r²SCAN+rVV10": 1.26, "HSE06-D3(BJ)": 2.55}, "band_edges_from_the_vacuum_eV": {"r²SCAN+rVV10": {"highest_filled": -5.91, "lowest_empty": -4.65}, "HSE06-D3(BJ)": {"highest_filled": -6.72, "lowest_empty": -4.17}}, "dipole_e_Å": -0.02, "positions_Å": "O107 -3.77 9.94 14.35; O110 -5.47 7.20 14.35; Zn115 -3.92 8.13 14.97; O123 -2.39 7.18 15.32"}, {"state": "SiF₄", "formula": "SiF₄", "bonded_neighbours_Å": {"Si1": "F4 1.56, F5 1.56, F2 1.56, F3 1.56"}, "bader_charges_e": {"Si1": 3.4, "F5": -0.85}}, {"state": "the surface with 1 Si in place of its Zn atom, and 2 F adsorbed", "formula": "Zn₆₃SiO₆₄F₂", "other_starts_relaxed_by_dft_lie_higher_by_eV": [0.04, 0.16, 0.16], "bonded_neighbours_Å": {"Si128": "F130 1.58, O122 1.61, O107 1.63, O110 1.67"}, "bonds_that_tie_it_to_the_surface_Å": {"Si128": [1.61, 1.63, 1.67]}, "ligands'_bonds_to_metal_atoms_Å": ["F: F129–Zn115 1.93, F129–Zn116 2.01", "F: F130–Si128 1.58"], "bader_charges_e": {"Si128": 3.32, "F129": -0.74, "F130": -0.87, "sum over the ligands": -1.61}, "gap_eV": {"r²SCAN+rVV10": 1.31, "HSE06-D3(BJ)": 2.61}, "band_edges_from_the_vacuum_eV": {"r²SCAN+rVV10": {"highest_filled": -6.35, "lowest_empty": -5.05}, "HSE06-D3(BJ)": {"highest_filled": -7.21, "lowest_empty": -4.61}}, "dipole_e_Å": -0.33, "positions_Å": "O107 -3.91 9.65 14.39; O110 -5.32 7.32 14.43; Zn115 -1.91 11.30 15.62; Zn116 -0.67 13.67 15.31; O122 -2.71 7.35 15.03; Si128 -4.07 8.20 15.12; F129 -1.63 12.78 16.82; F130 -4.49 8.42 16.63"}, {"state": "ZnF₂", "formula": "ZnF₂", "bonded_neighbours_Å": {"Zn1": "F3 1.71, F2 1.71"}, "bader_charges_e": {"Zn1": 1.36, "F2": -0.68, "F3": -0.68}, "homo_lumo_gap_eV": {"r²SCAN+rVV10": 6.46, "HSE06-D3(BJ)": 7.92}, "positions_Å": "Zn1 8.00 8.00 8.00; F2 8.52 7.80 6.38; F3 7.49 8.20 9.62"}]}, "run_times": ["r²SCAN+rVV10 relaxation in our DFT code, with the learned potential PET-MAD choosing the steps, 5 runs (128 to 130 atoms): 30 to 104 s each on 16 vCPUs (AMD EPYC).", "r²SCAN+rVV10 single point in our DFT code, with a search for lower electronic states, 5 runs (128 to 130 atoms): 67 to 168 s each on 16 vCPUs (AMD EPYC, Intel Xeon).", "search for low forms with the learned potential PET-MAD and D3(BJ), 3 runs (129 to 130 atoms): 973 to 2,075 s each on 16 vCPUs (AMD EPYC).", "search for low forms with the learned potential PET-MAD and D3(BJ), 2 runs (128 to 129 atoms): 1,570 to 2,413 s each on 32 vCPUs (AMD EPYC).", "rev-vdW-DF2 single point in our DFT code, with a search for lower electronic states, 2 runs (128 to 130 atoms): 40 to 84 s each on 16 vCPUs (AMD EPYC).", "RPBE single point in our DFT code, with a search for lower electronic states, 2 runs (128 to 130 atoms): 31 to 57 s each on 16 vCPUs (AMD EPYC).", "HSE06-D3(BJ) single point in our DFT code, with a search for lower electronic states, 2 runs (128 to 130 atoms): 13 to 14 s each on one H200.", "ωB97M-V single point in our DFT code, with a search for lower electronic states (128 atoms): 30 s on one H100.", "search for a molecule's low forms with the learned potential OrbMol-v2, 2 runs (3 to 5 atoms): 10 to 18 s each on 8 vCPUs (AMD EPYC).", "r²SCAN+rVV10 relaxation of a molecule in our DFT code, with the learned potential OrbMol-v2 choosing the steps, 2 runs (3 to 5 atoms): 15 to 16 s each on 16 vCPUs (AMD EPYC).", "r²SCAN+rVV10 single point of a molecule in our DFT code, with a search for lower electronic states, 2 runs (3 to 5 atoms): 30 to 31 s each on 8 vCPUs (AMD EPYC).", "rev-vdW-DF2 single point of a molecule in our DFT code, with a search for lower electronic states, 2 runs (3 to 5 atoms): 16 to 24 s each on 8 vCPUs (AMD EPYC).", "RPBE single point of a molecule in our DFT code, with a search for lower electronic states, 2 runs (3 to 5 atoms): 10 s each on 8 vCPUs (AMD EPYC).", "HSE06-D3(BJ) single point of a molecule in our DFT code, with a search for lower electronic states, 2 runs (3 to 5 atoms): 22 to 26 s each on 8 vCPUs (AMD EPYC).", "ωB97M-V single point of a molecule in our DFT code, with a search for lower electronic states, 2 runs (3 to 5 atoms): 57 to 60 s each on 8 vCPUs (AMD EPYC).", "ωB97M-V single point in our DFT code, with a search for lower electronic states (130 atoms): 36 s on one H200."]}